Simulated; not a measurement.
{"conductor": "Al (fcc)", "boundary": "Σ13 (510)[001] symmetric tilt boundary", "disorientation_deg": 22.6, "series": ["The resistance of grain boundaries in Al (fcc): symmetric tilt about [001]", "The resistance of the Σ13 (510)[001] symmetric tilt boundary in cubic conductors"], "method": "Landauer transmission at zero bias between two semi-infinite perfect crystals, from plane-wave PAW DFT in our DFT code, in r²SCAN, PBEsol and LAK (the meta-GGA of Lebeda, Aschebrock and Kümmel), all on one structure. The junction's potential comes from a slab of 126 atoms, with about 15 Å or more of each crystal, k-points that span 38 Å or more, a Gaussian smearing of 0.1 eV and no search for lower electronic states. The program then solved that slab again with Fermi–Dirac occupations at 300 K, on k-points that it chose for an error of 1% in the resistance (160 inequivalent ones in r²SCAN, where the table of runs counts the first run's). Each crystal's potential comes from a bulk run of its own. The plane waves fade out smoothly around 300 eV in r²SCAN, 300 eV in PBEsol and 570 eV in LAK. The conductance per area, G, is averaged over the electrons' energies at 300 K, with the atoms at rest, and is summed over 528 inequivalent k-points in r²SCAN, which the program refined. With G₁ and G₂ the perfect crystals' ballistic conductances, the specific resistance is 1/G − (1/G₁ + 1/G₂)/2, a formula that takes the arriving electrons' directions to be randomised. 1 fΩ m² is 10⁻¹⁵ Ω m².", "structure_found_by": "The clean boundary is flat, ordered and at 0 K. 1,780 trials on interatomic potentials, ranked by the learned potential PET-MAD, proposed its forms. r²SCAN relaxed the best in a periodic bicrystal, whose boundaries are about 14 Å apart, and this is the lowest that ended soundly, or the simplest that ties with it. It was then set between two perfect crystals at r²SCAN's lattice, which were held at the offset of that bicrystal's grains, and r²SCAN relaxed the 20 Å between them again, in a slab with about 7 Å or more of each.", "tests": "On 15 ordered grain boundaries in 11 conductors, 25 Å of each crystal in the slab changed the resistance by at most 0.5%. Relaxing a region about 10 Å thicker around each of those boundaries changed its resistance by at most 2%. As a second code, SIESTA with TBtrans repeated 200 of our smaller ordered boundaries in PBEsol, on the same structures and by the same formula. Of those, 95 had a guest, and 183 were drawn at random. It gave no result on 2 more. Our DFT code's whole resistance differed from SIESTA's by a median 1.3%, and by at most 20%.", "lab_check": "This method missed its lab check. As a share of what measured polycrystals show for each boundary crossed, which is itself uncertain by up to twofold, the median resistance of clean coincidence boundaries was about 90% in Al, 20% in Cu and 20% in Ni. Against less certain measurements it was about 50% in Au and 80% in Mo. Aluminium's coherent twin resisted 9 times as much as in its one measurement, in each of two programs. Earlier studies by this method missed too, as real boundaries in bulk metals resisted more than the calculated ones.", "results": {"r²SCAN": {"specific_resistance_fOhm_m2": 0.302, "conductance_per_fOhm_m2": 1.013, "perfect_crystal's_ballistic_conductance_per_fOhm_m2": 1.46, "percent_of_channels_reflected": 30.6, "program's_estimate_of_the_k_sum's_error_in_the_conductance_percent": 0.6}, "PBEsol": {"specific_resistance_fOhm_m2": 0.27, "conductance_per_fOhm_m2": 1.084, "perfect_crystal's_ballistic_conductance_per_fOhm_m2": 1.53, "percent_of_channels_reflected": 29.2, "program's_estimate_of_the_k_sum's_error_in_the_conductance_percent": 0.6}, "LAK": {"specific_resistance_fOhm_m2": 0.307, "conductance_per_fOhm_m2": 0.9938, "perfect_crystal's_ballistic_conductance_per_fOhm_m2": 1.43, "percent_of_channels_reflected": 30.5, "program's_estimate_of_the_k_sum's_error_in_the_conductance_percent": 0.7}}, "range_across_methods_as_percent_of_their_mean": 12.8, "resistivity_that_one_such_boundary_across_a_line_every_10_nm_would_add_uOhm_cm": {"r²SCAN": 3.02, "PBEsol": 2.7, "LAK": 3.07}, "copper_calculated_likewise": {"boundary": "Σ13 (510)[001] symmetric tilt boundary", "specific_resistance_fOhm_m2": {"r²SCAN": 0.111, "PBEsol": 0.111, "LAK": 0.115}, "this_boundary's_over_that": {"r²SCAN": 2.7, "PBEsol": 2.4, "LAK": 2.7}}, "the_boundary": {"about": "In r²SCAN, for the clean boundary in the periodic bicrystal. A bond joins atoms within 3.41 Å. An atom is disturbed if its neighbours lie, as a root mean square, over a tenth of the shortest bond from their places in either grain.", "lattice_constants_A": [3.995, 3.995, 3.995], "energy_J_m2": 0.67, "excess_volume_A3_per_A2": 0.38, "repeat's_area_A2": 40.7, "the_boundary's_plane_is": "no mirror or glide plane", "disturbed_atoms_per_nm2": 27.0, "net_bonds_missing_per_nm2": 17.2, "shortest_distances_A": {"bicrystal": {"Al–Al": 2.6}, "bulk": {"Al–Al": 2.82}}}, "its_electrons": {"method": "r²SCAN", "percent_reflected_at_0.15_eV_below_the_Fermi_level_at_it_and_0.15_eV_above": [29, 31, 31]}, "structure": {"repeat_in_the_plane_A": [[3.9947, 0.0, 0.0], [0.0, 10.1844, 0.0]], "lower_crystal": {"fills_the_heights_below_A": 3.872, "vectors_A": [[-3.9947, 0.0, 0.0], [0.0, -10.1844, 0.0], [1.9973, -1.9585, 0.3917]], "atoms_A": [["Al", 0.999, 6.051, 6.81]]}, "atoms_between_A": [["Al", 2.996, 9.569, 4.074], ["Al", 0.999, 7.6, 4.469], ["Al", 2.996, 5.642, 4.856], ["Al", 0.999, 3.69, 5.245], ["Al", 2.996, 1.735, 5.625], ["Al", 0.999, 9.96, 6.018], ["Al", 2.996, 7.99, 6.415], ["Al", 0.999, 6.024, 6.824], ["Al", 2.996, 4.08, 7.209], ["Al", 0.999, 2.134, 7.597], ["Al", 2.996, 0.175, 7.974], ["Al", 0.999, 8.382, 8.366], ["Al", 2.996, 6.396, 8.781], ["Al", 0.999, 4.454, 9.225], ["Al", 2.996, 2.539, 9.576], ["Al", 0.999, 0.59, 9.92], ["Al", 2.996, 8.781, 10.259], ["Al", 0.999, 6.752, 10.73], ["Al", 2.996, 4.802, 11.271], ["Al", 0.999, 2.989, 11.71], ["Al", 2.996, 1.043, 11.848], ["Al", 0.999, 9.13, 12.12], ["Al", 2.996, 7.099, 12.58], ["Al", 2.996, 3.305, 13.831], ["Al", 2.996, 9.488, 13.847], ["Al", 0.999, 1.254, 13.85], ["Al", 0.999, 5.354, 14.158], ["Al", 2.996, 7.188, 15.181], ["Al", 0.999, 9.182, 15.598], ["Al", 2.996, 1.074, 15.844], ["Al", 0.999, 3.006, 15.998], ["Al", 2.996, 4.831, 16.412], ["Al", 0.999, 6.781, 16.984], ["Al", 2.996, 8.822, 17.469], ["Al", 0.999, 0.633, 17.792], ["Al", 2.996, 2.581, 18.116], ["Al", 0.999, 4.487, 18.491], ["Al", 2.996, 6.43, 18.921], ["Al", 0.999, 8.419, 19.349], ["Al", 2.996, 0.22, 19.74], ["Al", 0.999, 2.176, 20.11], ["Al", 2.996, 4.121, 20.492], ["Al", 0.999, 6.065, 20.884], ["Al", 2.996, 8.029, 21.295], ["Al", 0.999, 10.0, 21.692], ["Al", 2.996, 1.777, 22.079], ["Al", 0.999, 3.731, 22.462], ["Al", 2.996, 5.683, 22.848], ["Al", 0.999, 7.642, 23.241], ["Al", 2.996, 9.61, 23.634]], "upper_crystal": {"fills_the_heights_above_A": 23.835, "vectors_A": [[3.9947, 0.0, 0.0], [0.0, 10.1844, 0.0], [-1.9973, 1.9585, 0.3917]], "atoms_A": [["Al", 2.996, 4.134, 20.506]]}}, "run_times": ["r²SCAN relaxation between two leads, in our DFT code (86 atoms): 11 s on one H200.", "r²SCAN transmission in our DFT code (126 atoms): 58 s on one H200.", "PBEsol transmission in our DFT code (126 atoms): 53 s on one H200.", "LAK transmission in our DFT code (126 atoms): 105 s on one H200."]}